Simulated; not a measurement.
{"formula": "PrFeGe2O7", "space_group": "P2_1/c", "property": "band gap", "method": {"name": "HSE06, without phonons or spin–orbit coupling", "program": "our DFT code", "known_error": "In our tests on 44 magnetic insulators of 3d metals, HSE06 missed the measured gap, mostly an edge of absorption, by 0.7 eV on average, and was usually too wide."}, "notes": ["Whether the gap is direct is judged in the zone of the magnetic cell, which is twice as large as the crystal's primitive cell and folds its bands.", "Real 4f levels can lie within the gap, and absorb light below it.", "Excitations within a partly filled d shell can absorb light far below this gap.", "The remaining notes are on the crystal's structure and ground state.", "Pr is calculated as trivalent, with its 4f electrons held in the core, so their moment and levels are left out. Its PAW file is pslibrary's, regenerated with an added f projector that was set by agreement with VASP.", "Pr's filled 4f level can really lie above the anions' bands, and narrow the gap greatly. Pr₂O₃'s measured optical gap is 3.9 eV (quoted by Boust et al., arXiv:2110.00400), while in our test HSE06 gave 5.3 with Pr's 4f shell frozen.", "r²SCAN+U can choose the wrong magnetic order, or give one to a crystal that really has none."], "structure": {"cell": {"a": 7.285, "b": 6.654, "c": 13.047, "beta": 117.31}, "sites": [["Pr", "4e", 0.237, 0.1471, 0.4764], ["Fe", "4e", 0.2124, 0.103, 0.7323], ["Ge", "4e", 0.2157, 0.6574, 0.4603], ["Ge", "4e", 0.2959, 0.5898, 0.72], ["O", "4e", 0.0091, 0.668, 0.9228], ["O", "4e", 0.1532, 0.6872, 0.1858], ["O", "4e", 0.2071, 0.0455, 0.8741], ["O", "4e", 0.2172, 0.1064, 0.2795], ["O", "4e", 0.2519, 0.5033, 0.5795], ["O", "4e", 0.4099, 0.6761, 0.9843], ["O", "4e", 0.4369, 0.1263, 0.6963]], "relaxed_in": "r²SCAN+U (U = 2.5 eV on Fe)", "starting_structure": "a calculated one from the Materials Project"}, "values": {"band_gap_eV": 4.05, "gap_type": "direct", "least_direct_gap_eV": 4.05, "sizes_of_the_largest_moments_within_atomic_spheres_μB": {"Fe": 3.95, "O": 0.13}}, "ground_state": {"method": "r²SCAN+U", "program": "our DFT code", "energy_above_hull_meV_per_atom": 0, "band_gap_eV": 2.95, "magnetic_order_without_4f_moments": "antiferromagnetic"}, "run_times": {"this_property": ["Our DFT code, HSE06 single point with band energies (88 atoms, 4 k-points, bands at 3 k-points, spin-polarised): 49 min on 32 vCPUs (AMD EPYC)."]}}